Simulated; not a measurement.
{"formula": "Mg2CrBr6", "space_group": "C2/m", "property": "magnetic ground state among collinear orders", "method": {"name": "r²SCAN+U+rVV10 (U = 1 eV on Cr)", "program": "dft", "known_error": "On oxides and halides with a U in our tests, it told rightly whether a magnet has a net moment or is an antiferromagnet in 158 of 184, missed measured ordered moments by 0.3 μB on average, and gave an order to 10 of 11 that really have none. Its competing phases and elements may have used any of our builds. Put on one zero, their energies agreed within 0.13 meV per atom in nine of ten, but about one magnetic run in fifty ended in another state."}, "notes": ["The moments are spins alone, and a site's is that within a sphere whose radius is about 0.4 of its atom's shortest bond.", "In our tests on five chlorides and bromides, the gap in r²SCAN with a U was up to 1.5 eV too narrow."], "caution": "Some of these results are doubtful; see the notes after them.", "structure": {"cell": {"a": 16.412, "b": 3.879, "c": 7.726, "beta": 104.05}, "sites": [["Mg", "4i", 0.3369, 0, 0.6608], ["Cr", "2a", 0, 0, 0], ["Br", "4i", 0.1606, 0, 0.0918], ["Br", "4i", 0.17, 0, 0.5808], ["Br", "4i", 0.5001, 0, 0.7532]], "relaxed_in": "r²SCAN+U+rVV10 (U = 1 eV on Cr)", "starting_structure": "a calculated one from the Alexandria database"}, "values": {"magnetic_order": "antiferromagnetic", "kind_of_order_is_decided_in_this_method": false, "net_moment_μB_per_formula_unit": 0.0, "site_moments_μB": {"Cr": [3.58, -3.58]}, "list_of_orders": [{"order": "the ground state's order (spins opposed in none of the Cr–Cr pairs at 3.88 Å, all at 7.73 Å and none at 8.43 Å)", "energy_meV_per_magnetic_atom": -0.3}, {"order": "spins opposed in none of the Cr–Cr pairs at 3.88 Å, all at 7.73 Å and half at 8.43 Å", "energy_meV_per_magnetic_atom": -0.3}, {"order": "spins opposed in none of the Cr–Cr pairs at 3.88 Å, all at 7.73 Å and all at 8.43 Å", "energy_meV_per_magnetic_atom": -0.2}, {"order": "spins opposed in none of the Cr–Cr pairs at 3.88 Å, half at 7.73 Å and none at 8.43 Å", "energy_meV_per_magnetic_atom": -0.2}, {"order": "parallel spins", "energy_meV_per_magnetic_atom": 0}, {"order": "spins opposed in all of the Cr–Cr pairs at 3.88 Å, all at 7.73 Å and half at 8.43 Å", "energy_meV_per_magnetic_atom": 8.7}]}, "ground_state": {"method": "r²SCAN+U+rVV10", "program": "dft", "energy_above_hull_meV_per_atom": 14}, "notes_on_the_results": {"notes": ["By their coarse meshes of k-points, the list's energies can be several meV off.", "The magnetic order is undecided, since the lowest states are too close to rank with confidence. One of them has a net moment of 4.0 μB per formula unit, and the values are for another. Spins are parallel out to 3.88 Å, and opposed in all of the Cr–Cr pairs at 7.73 Å and in none at 7.76 Å. The spins form alternating (001) layers, 7.5 Å apart.", "This is the lowest state found from 14 collinear starts. The list's distances and energies, per Cr, are from rougher runs with fewer k-points, on the structure relaxed from parallel spins. With the full k-points, and relaxed only where that promised a gain, this state lies 0.3 meV per Cr below parallel spins. Relaxing this order promised next to no gain, so its structure is the one to which the parallel start relaxed. The gap depends on the order: in r²SCAN+U+rVV10 and on the same k-points, another state, with a net moment of 4.0 μB per formula unit, has a gap that is 0.12 eV narrower. In the rougher runs, an opposed order at −0.3 meV per Cr has a gap in r²SCAN+U+rVV10 that is 0.19 eV wider than parallel spins'. The list leaves out further states, from −0.1 up.", "The electrons with a U may settle in several states, and this is the lowest that a search found in this cell."]}}